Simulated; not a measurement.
{"formula": "CaCuP2O7", "space_group": "P2_1/c", "property": "relaxed structure and ground state", "method": {"name": "r²SCAN+D4", "program": "dft", "in_general": "The crystal is relaxed with density functional theory in a plane-wave PAW code, using r²SCAN+D4, with spin. That is r²SCAN, a meta-GGA functional, with the D4 correction for dispersion forces. DFT starts from a learned potential's guess (PET-MAD or PET-OMat) where that lies near the starting structure, and from the starting structure too where the guess goes far. A few collinear magnetic orders are tried wherever a moment survives, and the relaxation keeps the starting symmetry unless such an order lowers it. All this is at 0 K, for perfectly ordered crystals, without zero-point energy, spin–orbit coupling or a Hubbard U. D4 adds an attraction between pairs of atoms, whose strength goes by their elements, their numbers of neighbours and their estimated charges, and a term for triples. For many elements the pairs' strength can change abruptly with the number of neighbours, which put steps of up to 40 meV per atom in the energies of their measured crystals as we scaled the cells. Such steps turned up with Be, Na, Mg, K, Ca, Cr, Mn, Fe, Co, Ni, Rb, Sr, Tc, Ru, Pd, In, Sn, Cs, Ba, Eu, Re, Os, Tl and Pb, though seldom with some of them. Smaller ones, of up to about 7 meV per atom, also turned up with some of the other elements, most often Mo and W."}, "notes": ["The dispersion term of r²SCAN+D4 can change abruptly with an atom's number of neighbours. As we scaled measured crystals' cells, this put steps of up to 25 meV per atom in the energies of some with Ca. We didn't check this crystal or its elements' references for such a step. One could make its cell and energy wrong."], "structure": {"cell": {"a": 5.209, "b": 8.007, "c": 13.195, "beta": 111.97}, "sites": [["Ca", "4e", 0.0108, 0.1779, 0.2231], ["Cu", "4e", 0.316, 0.6397, 0.611], ["P", "4e", 0.3265, 0.2007, 0.0142], ["P", "4e", 0.4079, 0.0277, 0.6629], ["O", "4e", 0.1164, 0.1818, 0.9002], ["O", "4e", 0.1735, 0.0429, 0.7034], ["O", "4e", 0.2514, 0.1026, 0.0995], ["O", "4e", 0.3071, 0.1055, 0.5431], ["O", "4e", 0.3329, 0.6243, 0.7668], ["O", "4e", 0.3712, 0.6652, 0.4708], ["O", "4e", 0.4979, 0.6497, 0.154]], "relaxed_in": "r²SCAN+D4", "starting_structure": "a measured one from the Crystallography Open Database", "before_relaxation": {"space_group": "P2_1/c", "cell": {"a": 5.21, "b": 8.057, "c": 13.285, "beta": 111.73}, "sites": [["Ca", "4e", 0.0114, 0.1772, 0.2236], ["Cu", "4e", 0.3122, 0.6406, 0.6102], ["P", "4e", 0.3276, 0.202, 0.016], ["P", "4e", 0.4125, 0.028, 0.6648], ["O", "4e", 0.1157, 0.1867, 0.9033], ["O", "4e", 0.1818, 0.045, 0.7071], ["O", "4e", 0.2519, 0.1021, 0.0995], ["O", "4e", 0.3106, 0.1067, 0.5465], ["O", "4e", 0.3269, 0.6207, 0.7653], ["O", "4e", 0.3735, 0.6662, 0.4715], ["O", "4e", 0.4934, 0.6492, 0.1542]]}}, "values": {"volume_Å3_per_atom": 11.6, "density_g_per_cm3": 3.61, "formation_energy_eV_per_atom": -2.451, "band_gap_eV": 1.57, "least_direct_gap_eV": 1.57, "magnetic_order": "antiferromagnetic", "net_spin_moment_μB_per_formula_unit": 0.0, "largest_atomic_spin_moment_μB": 0.72}, "measured": ["Measured at an unlisted temperature: a = 5.210 Å, b = 8.057 Å, c = 13.285 Å and β = 111.73° (Riou and Goreaud, Acta Crystallographica C, 1990; COD 1001428). The relaxed volume is 1.5% smaller. In the measured cell, the relaxed fractional coordinates put every atom within 0.06 Å of its measured place."], "notes_on_the_results": {"notes": ["Relaxed CaCuP₂O₇: space group P2_1/c, 44 atoms in the primitive cell, 11.60 Å³ per atom, 3.61 g/cm³", "Neighbours: Ca has 8 O at 2.38 to 2.88 Å [1 more O at 3.25 Å]. Cu has 5 O at 1.91 to 2.23 Å [distorted CuO₅ square pyramid]. P1 and P2 have 4 O at 1.50 to 1.61 Å. O1 has 1 P at 1.50 Å, 1 Cu at 2.23 Å and 1 Ca at 2.46 Å. O2 has 1 P at 1.51 Å and 2 Ca at 2.38 and 2.44 Å. O3, O6 and O7 have 1 P at 1.51 to 1.54 Å, 1 Cu at 1.91 to 1.99 Å (P–O–Cu 113 to 136°) and 1 Ca at 2.47 to 2.59 Å. O4 has 2 P at 1.59 and 1.61 Å (126° apart). O5 has 1 P at 1.53 Å, 1 Cu at 2.03 Å (P–O–Cu 110°) and 2 Ca at 2.43 and 2.88 Å. The shortest Ca–Cu distance is 3.55 Å.", "Formation energy: −2.451 eV per atom, from fcc Ca (space group Fm-3m), fcc Cu (space group Fm-3m), black P (space group Cmce; measured enthalpies usually start from red P or else from white P, which lies higher) and O₂ molecules.", "Magnetism: antiferromagnetic, with no net moment. Spins are parallel out to 5.21 Å, and opposed in all of the Cu–Cu pairs at 5.28 Å and in none at 6.74 Å. The spins form (001) layers 2.7 to 3.4 Å apart, two up and two down. The moments within atomic spheres, whose radii are about 0.4 of each atom's shortest bond and so grow with it, are Cu ±0.72, O3 ±0.05, O5 ±0.04, O6 ±0.06, O7 ±0.05 μB.", "This is the lowest state found from 14 collinear starts. On the structure relaxed from parallel spins, rougher runs with fewer k-points give the states these energies in meV per Cu, by the share of Cu–Cu pairs that are opposed: this order (none at 4.15 Å, none at 4.63 Å and all at 5.28 Å), −0.8; all at 4.15 Å, none at 4.63 Å and all at 5.28 Å, −0.8; none at 4.15 Å, none at 4.63 Å and half at 5.28 Å, −0.4; all at 4.15 Å, none at 4.63 Å and half at 5.28 Å, −0.4; parallel, 0. With the full k-points, and relaxed only where that promised a gain, this state lies 0.8 meV per Cu below parallel spins. Relaxing this order promised next to no gain, so its structure is the one to which the parallel start relaxed. The list leaves out further states, from −0.2 up.", "Band gap (r²SCAN+D4): 1.57 eV, direct, at the zone-boundary point k = (0.5, 0.5, −0.5). The valence bands are as high at the zone-boundary point k = (0.5, 0.5, 0), to within 0.01 eV. The conduction bands are as low at the zone-boundary point k = (0.5, 0, −0.5), to within 0.01 eV. Here k is in the reciprocal axes of the conventional cell."]}, "run_times": {"this_calculation": ["The learned potential PET-MAD, first guess at the structure, which DFT may not use (44 atoms): 16 s on 4 vCPUs (Intel Xeon).", "r²SCAN+D4 single point, 20 runs (spin-polarised): from 7 s (44 atoms, 12 k-points, light settings) to 5.3 min (44 atoms, 72 k-points) on 16 vCPUs, summing to 12 min.", "r²SCAN+D4 single point (44 atoms, 12 k-points, light settings): 17 s on 4 vCPUs (Intel Xeon).", "r²SCAN+D4 relaxation (44 atoms, 24 k-points, spin-polarised, 7 steps): 43 s on 16 vCPUs (Intel Xeon).", "r²SCAN+D4 single point with band energies, 2 runs (44 atoms, 72 k-points, spin-polarised): 90 s (bands at 52 k-points) and 1.8 min (bands at 78 k-points) on 16 vCPUs.", "Together these used 4.2 vCPU-hours."]}}